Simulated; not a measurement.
{"formula": "Sc2FeSi2", "space_group": "Immm", "property": "magnetocrystalline anisotropy and orbital moments", "method": {"name": "r²SCAN with spin–orbit coupling, in the projected form, by second variation, summed by tetrahedra", "program": "dft", "known_error": "On 20 ferromagnetic metals in our tests, given their measured structures and orders, it had the measured easy direction for 16 and the anisotropy constant within a factor of two for 10, but another order can reverse its sign. r²SCAN has no unique form for spins that can tilt. On 60 random magnets with small cells, in the DFT code but with smearing, older PAW data and coarser k-meshes, the spin–orbit part in its multicollinear form, which we trust less, differed from the projected form's by a median of 21%, and had the other sign for 6. In the projected form, second variation came within 10% of self-consistent runs for 56 of the 58 of those that had both."}, "notes": ["In the calculated order, spins are parallel out to 3.90 Å, and opposed in all of the Fe–Fe pairs at 5.06 Å and in half at 5.23 Å. The real crystal's pattern can be another.", "The anisotropy is for 0 K, and includes the dipolar energy. We haven't tested the orbital moments against measurements.", "The remaining notes are on the crystal's structure and ground state.", "r²SCAN puts the magnetic metals Cr, Fe and Co too low in energy beside many of their compounds, so one that has been made can seem unstable, most of all where that element is among its competing phases.", "r²SCAN can give a metal moments that are too large, or that the real one lacks, and can choose the wrong order."], "values": {"anisotropy_constant_MJ_per_m3": 0.036, "anisotropy_energy_meV_per_magnetic_atom": 0.019, "easy_axis": "[0 1 −0.68]", "hard_axis": "a", "direction_is_clear_of_the_k_point_error": true, "orbital_moments_μB": {"spins along [0 1 −0.68]": {"Sc": -0.008, "Fe": 0.049}, "spins along [0 1 0.55]": {"Sc": -0.003, "Fe": 0.05}}}, "structure": {"cell": {"a": 3.896, "b": 5.055, "c": 8.283}, "sites": [["Sc", "4i", 0, 0, 0.3], ["Fe", "2b", 0, 0.5, 0.5], ["Si", "4g", 0, 0.2546, 0]], "relaxed_in": "r²SCAN", "starting_structure": "a calculated one from the Alexandria database"}, "ground_state": {"method": "r²SCAN", "program": "dft", "energy_above_hull_meV_per_atom": 50, "magnetic_order": "antiferromagnetic"}, "notes_on_the_results": {"notes": ["Spin–orbit coupling is added to the collinear state by second variation. In r²SCAN the spin moments within atomic spheres are Sc ±0.10, Fe ±1.95 μB.", "The easiest direction is [0 1 −0.68]. Spins along [0 1 0.55] cost 0.0185 meV per magnetic atom more, and along a, the hardest, 0.2186. The barrier between the first two is K = 0.036 MJ/m³, to within about 0.006 from the k-points and how they are summed. The order has less symmetry than the crystal, and this is for the domain whose spins are reversed by the shortest step along [1 1 −1] and kept by that along [111].", "In meV per magnetic atom, the energy along [0 1 0.55] less that along [0 1 −0.68] is made of +0.0229 from spin–orbit coupling in second variation with smearing, −0.0018 from removing the smearing and −0.0026 from the dipolar fields between the atoms (without a sample's shape). Half the change in each element's spin–orbit energy is Sc +0.0027, Fe +0.0210, Si −0.0013. That splits what two elements cause together equally between them, and would add up to the first part if second order were exact.", "Orbital moments are means over a site's atoms, projected on orthogonalised (Löwdin) atomic orbitals, in second variation, and positive where parallel to the atom's spin.", "The dipolar part is summed over the spin density of the run without spin–orbit coupling. It leaves out each atom's field on itself, taking an atom to be all the points that lie nearest to it. With touching spheres as the atoms, it would be −0.0025 meV per magnetic atom, in place of −0.0026.", "In its projected form, r²SCAN sees the spin density only along the direction that is being tested, so a tilt of the spins away from that direction has no exchange field.", "The finest k-mesh has 2,304 points. The directions' energies are summed on it by tetrahedra, which have no smearing but converge more slowly with the k-mesh. The density, the spin and orbital moments and the elements' shares have a Gaussian smearing of 0.1 eV. The PAW data and the cutoff, of 561 eV, are the defaults of the DFT code.", "The remaining notes are on the crystal's structure and ground state.", "The crystal lies 50 meV per atom above another structure of this formula, one from the Materials Project in space group C2/m."]}, "run_times": {"this_property": ["r²SCAN single point (10 atoms, 288 k-points, spin-polarised): 32 s on 4 vCPUs (Intel Xeon).", "NumPy and SciPy, dipolar sum over the spin density: 6 s on 4 vCPUs (Intel Xeon).", "r²SCAN single point with force-theorem magnetic anisotropy, continued from the converged state (10 atoms, 288 k-points, 2,304-point k-mesh for the non-self-consistent bands, spin-polarised): 5.9 min on 4 vCPUs (Intel Xeon).", "Together these used 26 vCPU-minutes."]}}